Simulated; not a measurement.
{"formula": "PtPb3Bi", "space_group": "P4_2/mnm", "property": "surface energy and work function", "of": {"face": "(2 1 0)", "terminations": ["Bi, with half a plane of Pb at 1.42 Å, Pt at 1.82 Å and Pb at 2.34 Å beneath it as cut", "2 Pb, with Bi at 0.57 Å, half a plane of Pb at 0.78 Å, Bi at 1.03 Å, Pt at 1.17 Å, Pt at 2.06 Å and 2 Pb at 2.45 Å beneath it as cut"]}, "method": {"name": "r²SCAN+rVV10 on a slab", "program": "dft", "known_error": "In our r²SCAN tests, work functions were 0.2 eV too low on average and up to 0.7 (37 faces of 16 crystals), and five elements' mean surface energies within 21% of measurement; compounds' are untested."}, "notes": ["The surface stress is rough: in our test on one face of a metal, it went from 0.8 to 1.9 N/m with the mesh and the thickness.", "The cut isn't flat, but goes round some atoms.", "The slab's two sides differ, so its energy and stress are their means, and any pair of numbers is in the order of the terminations.", "The slab is bare and stoichiometric. A learned potential (PET-OMat) chose its cut and starting positions, from which r²SCAN+rVV10 relaxed it, with its middle held. A reconstruction may have been missed, and no other thickness was tried.", "The values leave out spin–orbit coupling."], "values": {"mean_surface_energy_J_per_m2": 0.54, "work_function_eV": [3.95, 3.96], "mean_tensile_surface_stress_averaged_over_directions_N_per_m": 0.8, "outer_atoms_move_out_from_slab_middle_A": [{"Bi": -0.19}, {"Pb": -0.05}]}, "structure": {"cell": {"a": 11.44, "c": 4.132}, "sites": [["Pt", "4f", 0.0867, 0.0867, 0], ["Pb", "4f", 0.3971, 0.3971, 0], ["Pb", "8i", 0.0034, 0.3302, 0], ["Bi", "4g", 0.2949, 0.7051, 0]], "relaxed_in": "r²SCAN+rVV10", "starting_structure": "a calculated one from the Materials Project", "slab": {"atoms": 60, "thickness_A": 15.3, "surface_cell": {"a": 4.13, "b": 25.58, "gamma": 90.0}}}, "ground_state": {"method": "r²SCAN+rVV10", "program": "dft", "energy_above_hull_meV_per_atom": 4, "magnetic_order": "none"}, "notes_on_the_results": {"notes": ["The cut breaks 9.5 Pb–Bi (3.41 to 3.44 Å), 7.6 Pb–Pb (3.44 Å) and 1.9 Pt–Pb (2.94 Å) bonds per nm², besides 7.6 Pb–Bi (3.73 Å) and 3.8 Pb–Pb (3.54 Å) contacts, for the two new faces together.", "Another cut of this face gives 0.54 J/m², as the mean of its two sides.", "Another cut of this face gives 0.59 J/m²."]}, "run_times": {"this_property": ["The learned potential PET-OMat, first guess at the structure, which DFT may not use (20 atoms): 10 s on 4 vCPUs (Intel Xeon).", "The learned potential PET-OMat, screening and relaxations of candidate slabs, 3 runs (at most 112 atoms): from 41 s (1 face) to 4.1 min (10 faces) on 16 vCPUs, summing to 6.7 min.", "r²SCAN+rVV10 relaxation in a fixed cell, 6 runs (cell with vacuum): from 40 s (20 atoms, 36 k-points, 5 steps) to 5.0 min (60 atoms, 18 k-points, 6 steps) on 16 vCPUs, summing to 17 min.", "r²SCAN+rVV10 single point, 9 runs: from 30 s (20 atoms, 70 k-points, cell with vacuum) to 5.3 min (60 atoms, 42 k-points, cell with vacuum) on 16 vCPUs, summing to 17 min.", "Together these used 11 vCPU-hours.", "These runs were for 6 cuts of its faces together."]}}